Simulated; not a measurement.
{"subject": "A step of wet etching: the Sn–N bond of SnF₃–NHSn(OH)₃, attacked in water by H₂O₂, keeping its O–O bond, with 3 further water molecules", "context": "The cluster is a free molecule that stands for one site of the oxidised surface of a nitride of Sn, with no lattice to hold it. A metal starts with at most four neighbours here, fewer than it has in many solids, and so may react far more easily than its film. Its levels include its uptake of water, which is taken to be fast, so they aren't like for like with a nonmetal's. It can take up only the case's own few waters, which it shares with any second metal, so it may still have too few. The etchant is met in peroxide baths. Clusters and etchants are crossed systematically, so this needn't be a workable etch, and one step's rate isn't a film's etch rate.", "cluster_smiles": "[OH][Sn]([OH])([OH])[NH:2][Sn:1]([F])([F])[F]", "etchant_smiles": "[OH:3]O", "numbered_atoms": "1 is the centre, 2 leaves it, and 3 or an atom like it attacks. Protons on N, O, S and halogens are free to move, so the names are of the starting forms.", "total_charge": 0, "method": {"search": "A learned potential (OrbMol-v2), with a correction for the solvent that we fitted to DFT, searched at random for the complexes, intermediates and saddles, with protons passing directly or by way of the other molecules. It kept only paths on which the named etchant breaks the named bond, though a water may bind the centre too, and which leave the cluster's other bonds whole. So an attack by another of the molecules, on another bond or on a capping group may be faster. It also left out structures with a further bridge to a metal, which can be much lower. Most of that search ran on a quicker network that we taught to copy the potential, which then refined the lowest. A second search tried more of the waters on each metal, and other ways of sharing them and their protons, at the minima and saddles of the likelier paths, and a third did so again at those that then seemed to decide the barrier. DFT converged those that seemed clearly lower, and ωB97M-V chose among them. B3LYP-D4 binds each of a metal's ligands about 10 kJ/mol more weakly than ωB97M-V. That, and its liking for H₃O⁺, were then allowed for in choosing those forms, the paths and the side wells. All structures are closed shells, so no path by way of radicals, or of the solid's own electrons and holes, was searched.", "structures_and_vibrations": "B3LYP-D4 in PySCF, in a C-PCM continuum of water with SMD's radii (but at least 2 Å for metals), then converged the lowest candidates, followed each saddle downhill to both its ends by relaxations in short steps, and gave the vibrations, by differences of its forces. Its basis is def2-SVP on H to F, and def2-TZVP on heavier atoms without the main groups' f functions, with diffuse functions on N, chalcogens and halogens. Every structure, vibration and energy here is from DFT or beyond. ", "energies": "Final energies are single points by PySCF, in the def2-TZVPD basis with density fitting, in SMD's continuum of water at 25 °C, with SMD18's radii for Br and I and at least 2 Å for each metal. Elements past Kr have def2's scalar-relativistic core potentials, and there is no other relativity, no spin–orbit coupling and no counterpoise correction. The second continuum is C-PCM, with 1.2 times the van der Waals radii (1.32 Å for H, and at least 2.4 Å for metals) and no surface tensions. The values in a vacuum are on the same structures. There most ions with two or more negative charges don't bind their last electrons, which only the basis holds in. CCSD(T) is a composite estimate of its basis limit in a vacuum, with ωB97M-V's solvation energy added: Hartree–Fock in quadruple zeta, MP2's correlation extrapolated from triple and quadruple zeta (both by PySCF), and Psi4's DLPNO-CCSD(T) less its local MP2 in triple zeta, with its normal cut-offs, but for a tight one on pairs and looser ones on triples. The bases are jun-cc-pV(n+d)Z for H, B to F and Al to Cl, cc-pwCVnZ for the d block, and aug-cc-pwCVnZ less its highest diffuse shell for the heavier p block, with core potentials from Cu on. The d block's outer cores and the heavier p block's d shells are correlated, and other cores are frozen. On 14 small reactions of ours, the local approximation was 0.014 eV (0.6% of their mean size) from canonical CCSD(T) on average, and at most 0.04 eV (3%), and bound every complex a little too weakly.", "charges_and_bond_orders": "Charges, Wiberg's bond orders (both in intrinsic atomic orbitals) and frontier levels are ωB97M-V's in SMD. Atoms are numbered by their lines in that point's own structure, and angles are in degrees.", "free_energies": "A free energy adds to each method's energy the zero-point and thermal terms of a rigid rotor and harmonic oscillator, with Grimme's free-rotor entropy for soft modes, at 1 mol/L. Each state is the lowest arrangement that was found for it, with no symmetry number or entropy of conformers, so values are for one bond. Changes of conformer and of hydrogen bonds, the moves of protons away from an intermediate's centre or within the reactants' and products' complexes, and a metal's uptake of water are all taken to be fast.", "barriers_and_rates": "The barrier is the largest rise in free energy along the path, from the separate reactants, their complex, or any intermediate that is reached before that rise's top. B3LYP-D4, with estimated thermal terms, judges which minima off the path are so reached. But where such a minimum seemed deep enough to raise the barrier, and its way in lay within about 30 kJ/mol of that top, ωB97M-V at 25 °C settles it for all methods. Every method's barrier is along the path that is lowest by ωB97M-V, which needn't be its own lowest. Rates are Eyring's, with no tunnelling or recrossing. The continuum is that of pure water at 25 °C at every temperature, which is a rough stand-in for a hot or concentrated bath, and its own entropy is counted in the energy. Bringing molecules together costs a gas's entropy here, so a barrier from the separate reactants probably grows too fast with temperature, by roughly 15 kJ/mol in 100 K, and these rates give no reliable activation energy."}, "known_errors": "These calculations missed their check against measurements, in every method. On 31 measured rates of molecules in water, ωB97M-V's barriers are 13 kJ/mol (17%) off on average, which is over a hundredfold in rate. It orders 49 of 53 clearly different pairs of molecules' rates rightly, but its differences are about as far off as the measured ones are large. Against 19 etch rates of Si, Ge and their compounds, each taken as one site's barrier, it's 27 kJ/mol (30%) off, and orders only 16 of 21 clear pairs rightly, so it doesn't predict selectivities. Its 22 activation energies are 30 kJ/mol (51%) too low on average. No molecule tested an oxidation, fluoride's attack on Si, or any bond of Si or Ge but Si–O, and nothing tested HfO₂, ZrO₂, a low-k film or any III–V compound but AlN. For metals, ωB97M-V's barriers are 15 kJ/mol (29%) too low on average for eight exchanges on dissolved Al and Ga. Against nine etch rates of metals' oxides they are 44 (54%) too low, and order only 8 of 14 clear pairs rightly. In our own tests, three new searches in place of the one, with an earlier and less thorough way of following them up, moved 102 barriers by 4 kJ/mol (6%) on average, 13 of them by over 10, and by at most 26. Converging and vibrating the structures again in a triple-zeta basis on every atom moved 21 smaller cases' barriers by 1.2 kJ/mol (1.4%) on average, and by at most 4. The forces leave out the grid's response. Adding it, on a finer grid, moved 34 structures' free energies by 0.3 kJ/mol on average (0.4% of a typical barrier), and by at most 3.", "separate_reactants": {"about": "The zero of every level is the cluster alone at 1 mol/L, and the etchant together with its waters at 1 mol/L, each in the continuum. Its metal has taken up no more water there, so the other levels include any that it then binds.", "cluster": {"centre": "Sn6", "centre's_charge": 2.15, "centre's_neighbours": [{"atoms": "Sn6–N5", "group": "NH(Sn), which leaves", "length_ang": 1.978, "bond_order": 0.9, "charge": -1.14, "hydrogen_bonds_accepted": 0}, {"atoms": "Sn6–F7", "group": "F", "length_ang": 1.948, "bond_order": 0.57, "charge": -0.62, "hydrogen_bonds_accepted": 0, "angle_from_the_leaving_atom": 121}, {"atoms": "Sn6–F8", "group": "F", "length_ang": 1.943, "bond_order": 0.58, "charge": -0.61, "hydrogen_bonds_accepted": 0, "angle_from_the_leaving_atom": 115}, {"atoms": "Sn6–F9", "group": "F", "length_ang": 1.943, "bond_order": 0.58, "charge": -0.62, "hydrogen_bonds_accepted": 0, "angle_from_the_leaving_atom": 114}], "highest_filled_eV": -10.804, "lowest_empty_eV": -0.863}, "etchant_with_its_waters": {"molecules": "H₂O₂ + 3 H₂O", "highest_filled_eV": -10.452}}, "mechanism": "binding first: the metal takes a new group, beside its waters or in place of one, and the bond breaks afterwards", "lowest_path_found": [{"point": "the reactants' complex", "molecules": "Sn₂H₁₀NO₆F₃ + H₂O₂", "free_energy_at_25_C_kJ_per_mol": {"ωB97M-V": -161.1, "PBE0-D3(BJ)": -153.3, "r²SCAN-D4": -181.5, "LC-ωPBE-D3(BJ)": -159.5, "ωB97M-V in C-PCM": -167.2}, "energy_without_thermal_terms_by_ωB97M-V_kJ_per_mol": -255.8, "centre": "Sn6", "centre's_charge": 2.06, "centre's_neighbours": [{"atoms": "Sn6–N5", "group": "NH₂(Sn), which leaves", "length_ang": 2.201, "bond_order": 0.45, "charge": -0.95, "hydrogen_bonds_accepted": 0}, {"atoms": "Sn6–O1", "group": "OH₂", "length_ang": 2.184, "bond_order": 0.36, "charge": -0.73, "hydrogen_bonds_accepted": 0, "angle_from_the_leaving_atom": 89}, {"atoms": "Sn6–F7", "group": "F", "length_ang": 1.996, "bond_order": 0.48, "charge": -0.67, "hydrogen_bonds_accepted": 0, "angle_from_the_leaving_atom": 90}, {"atoms": "Sn6–F8", "group": "F", "length_ang": 2.023, "bond_order": 0.44, "charge": -0.63, "hydrogen_bonds_accepted": 1, "angle_from_the_leaving_atom": 88}, {"atoms": "Sn6–F9", "group": "F", "length_ang": 1.99, "bond_order": 0.5, "charge": -0.66, "hydrogen_bonds_accepted": 0, "angle_from_the_leaving_atom": 176}, {"atoms": "Sn6–O14", "group": "OH", "length_ang": 2.034, "bond_order": 0.56, "charge": -0.89, "hydrogen_bonds_accepted": 1, "angle_from_the_leaving_atom": 89}]}, {"point": "saddle 1", "what": "Between the two ends of its descents, Sn6–O10 forms.", "unstable_mode_per_cm": "63i", "that_mode_mostly_changes": ["Sn6–O10"], "free_energy_at_25_C_kJ_per_mol": {"ωB97M-V": -122.7, "PBE0-D3(BJ)": -106.2, "r²SCAN-D4": -141.2, "LC-ωPBE-D3(BJ)": -114.9, "ωB97M-V in C-PCM": -126.9}, "energy_without_thermal_terms_by_ωB97M-V_kJ_per_mol": -219.0, "centre": "Sn6", "centre's_charge": 2.06, "centre's_neighbours": [{"atoms": "Sn6–N5", "group": "NH₂(Sn), which leaves", "length_ang": 2.105, "bond_order": 0.59, "charge": -0.94, "hydrogen_bonds_accepted": 0}, {"atoms": "Sn6–O1", "group": "OH", "length_ang": 1.991, "bond_order": 0.67, "charge": -0.87, "hydrogen_bonds_accepted": 1, "angle_from_the_leaving_atom": 134}, {"atoms": "Sn6–F7", "group": "F", "length_ang": 2.058, "bond_order": 0.4, "charge": -0.64, "hydrogen_bonds_accepted": 1, "angle_from_the_leaving_atom": 87}, {"atoms": "Sn6–F8", "group": "F", "length_ang": 1.992, "bond_order": 0.49, "charge": -0.66, "hydrogen_bonds_accepted": 0, "angle_from_the_leaving_atom": 94}, {"atoms": "Sn6–F9", "group": "F", "length_ang": 1.973, "bond_order": 0.53, "charge": -0.65, "hydrogen_bonds_accepted": 0, "angle_from_the_leaving_atom": 112}, {"atoms": "Sn6–O10", "group": "OH(O)", "length_ang": 2.95, "bond_order": 0.08, "charge": -0.43, "hydrogen_bonds_accepted": 0, "angle_from_the_leaving_atom": 72}]}, {"point": "intermediate 1", "what": "an intermediate with the bond whole, and a new group other than water on the metal", "molecules": "Sn₂H₁₂NO₈F₃", "free_energy_at_25_C_kJ_per_mol": {"ωB97M-V": -163.6, "PBE0-D3(BJ)": -150.3, "r²SCAN-D4": -187.4, "LC-ωPBE-D3(BJ)": -161.9, "ωB97M-V in C-PCM": -177.5}, "energy_without_thermal_terms_by_ωB97M-V_kJ_per_mol": -244.5, "centre": "Sn6", "centre's_charge": 2.05, "centre's_neighbours": [{"atoms": "Sn6–N5", "group": "NH₂(Sn), which leaves", "length_ang": 2.164, "bond_order": 0.5, "charge": -0.95, "hydrogen_bonds_accepted": 0}, {"atoms": "Sn6–O1", "group": "OH", "length_ang": 2.056, "bond_order": 0.51, "charge": -0.86, "hydrogen_bonds_accepted": 2, "angle_from_the_leaving_atom": 91}, {"atoms": "Sn6–F7", "group": "F", "length_ang": 1.994, "bond_order": 0.49, "charge": -0.67, "hydrogen_bonds_accepted": 0, "angle_from_the_leaving_atom": 92}, {"atoms": "Sn6–F8", "group": "F", "length_ang": 1.998, "bond_order": 0.48, "charge": -0.67, "hydrogen_bonds_accepted": 0, "angle_from_the_leaving_atom": 88}, {"atoms": "Sn6–F9", "group": "F", "length_ang": 1.995, "bond_order": 0.49, "charge": -0.67, "hydrogen_bonds_accepted": 0, "angle_from_the_leaving_atom": 176}, {"atoms": "Sn6–O10", "group": "OH(O)", "length_ang": 2.239, "bond_order": 0.31, "charge": -0.42, "hydrogen_bonds_accepted": 0, "angle_from_the_leaving_atom": 91}]}, {"point": "saddle 2", "what": "Between the two ends of its descents, H22 moves from O11 to O12.", "unstable_mode_per_cm": "341i", "that_mode_mostly_changes": ["O11–H22", "O12–H22"], "free_energy_at_25_C_kJ_per_mol": {"ωB97M-V": -145.3, "PBE0-D3(BJ)": -142.5, "r²SCAN-D4": -175.0, "LC-ωPBE-D3(BJ)": -147.9, "ωB97M-V in C-PCM": -149.4}, "energy_without_thermal_terms_by_ωB97M-V_kJ_per_mol": -229.4, "centre": "Sn6", "centre's_charge": 2.04, "centre's_neighbours": [{"atoms": "Sn6–N5", "group": "NH₂(Sn), which leaves", "length_ang": 2.214, "bond_order": 0.43, "charge": -0.95, "hydrogen_bonds_accepted": 0}, {"atoms": "Sn6–F7", "group": "F", "length_ang": 2.006, "bond_order": 0.46, "charge": -0.68, "hydrogen_bonds_accepted": 0, "angle_from_the_leaving_atom": 87}, {"atoms": "Sn6–F8", "group": "F", "length_ang": 2.002, "bond_order": 0.48, "charge": -0.67, "hydrogen_bonds_accepted": 0, "angle_from_the_leaving_atom": 177}, {"atoms": "Sn6–F9", "group": "F", "length_ang": 2.002, "bond_order": 0.47, "charge": -0.68, "hydrogen_bonds_accepted": 0, "angle_from_the_leaving_atom": 88}, {"atoms": "Sn6–O11", "group": "O(O)", "length_ang": 2.147, "bond_order": 0.4, "charge": -0.47, "hydrogen_bonds_accepted": 1, "angle_from_the_leaving_atom": 90}, {"atoms": "Sn6–O13", "group": "OH", "length_ang": 2.046, "bond_order": 0.54, "charge": -0.89, "hydrogen_bonds_accepted": 1, "angle_from_the_leaving_atom": 91}], "other_changing_bonds": [{"atoms": "O11–H22", "length_ang": 1.245, "bond_order": 0.38}, {"atoms": "O12–H22", "length_ang": 1.171, "bond_order": 0.45}]}, {"point": "intermediate 2", "what": "an intermediate with the bond whole, and a new group other than water on the metal", "molecules": "Sn₂H₁₂NO₈F₃", "free_energy_at_25_C_kJ_per_mol": {"ωB97M-V": -162.2, "PBE0-D3(BJ)": -145.9, "r²SCAN-D4": -185.5, "LC-ωPBE-D3(BJ)": -157.5, "ωB97M-V in C-PCM": -172.7}, "energy_without_thermal_terms_by_ωB97M-V_kJ_per_mol": -253.6, "centre": "Sn6", "centre's_charge": 2.04, "centre's_neighbours": [{"atoms": "Sn6–N5", "group": "NH₂(Sn), which leaves", "length_ang": 2.168, "bond_order": 0.5, "charge": -0.95, "hydrogen_bonds_accepted": 0}, {"atoms": "Sn6–F7", "group": "F", "length_ang": 1.997, "bond_order": 0.48, "charge": -0.67, "hydrogen_bonds_accepted": 0, "angle_from_the_leaving_atom": 94}, {"atoms": "Sn6–F8", "group": "F", "length_ang": 1.994, "bond_order": 0.49, "charge": -0.66, "hydrogen_bonds_accepted": 0, "angle_from_the_leaving_atom": 171}, {"atoms": "Sn6–F9", "group": "F", "length_ang": 1.999, "bond_order": 0.48, "charge": -0.67, "hydrogen_bonds_accepted": 0, "angle_from_the_leaving_atom": 90}, {"atoms": "Sn6–O11", "group": "O(O)", "length_ang": 2.108, "bond_order": 0.47, "charge": -0.54, "hydrogen_bonds_accepted": 1, "angle_from_the_leaving_atom": 91}, {"atoms": "Sn6–O13", "group": "OH₂", "length_ang": 2.189, "bond_order": 0.35, "charge": -0.72, "hydrogen_bonds_accepted": 0, "angle_from_the_leaving_atom": 84}]}, {"point": "saddle 3", "what": "Between the two ends of its descents, Sn6–N5 breaks.", "unstable_mode_per_cm": "81i", "that_mode_mostly_changes": ["N5–Sn6"], "free_energy_at_25_C_kJ_per_mol": {"ωB97M-V": -81.8, "PBE0-D3(BJ)": -68.3, "r²SCAN-D4": -104.7, "LC-ωPBE-D3(BJ)": -73.2, "ωB97M-V in C-PCM": -90.9}, "energy_without_thermal_terms_by_ωB97M-V_kJ_per_mol": -167.4, "centre": "Sn6", "centre's_charge": 2.06, "centre's_neighbours": [{"atoms": "Sn6–N5", "group": "NH₂(Sn), which leaves", "length_ang": 3.167, "bond_order": 0.07, "charge": -0.98, "hydrogen_bonds_accepted": 1}, {"atoms": "Sn6–F7", "group": "F", "length_ang": 2.004, "bond_order": 0.48, "charge": -0.67, "hydrogen_bonds_accepted": 0, "angle_from_the_leaving_atom": 96}, {"atoms": "Sn6–F8", "group": "F", "length_ang": 1.972, "bond_order": 0.53, "charge": -0.65, "hydrogen_bonds_accepted": 0, "angle_from_the_leaving_atom": 171}, {"atoms": "Sn6–F9", "group": "F", "length_ang": 2.032, "bond_order": 0.42, "charge": -0.62, "hydrogen_bonds_accepted": 1, "angle_from_the_leaving_atom": 83}, {"atoms": "Sn6–O11", "group": "O(O)", "length_ang": 2.029, "bond_order": 0.63, "charge": -0.55, "hydrogen_bonds_accepted": 0, "angle_from_the_leaving_atom": 70}, {"atoms": "Sn6–O14", "group": "OH", "length_ang": 2.002, "bond_order": 0.62, "charge": -0.86, "hydrogen_bonds_accepted": 1, "angle_from_the_leaving_atom": 75}]}, {"point": "the products' complex", "molecules": "SnH₅O₄F₃ + SnH₇NO₄", "free_energy_at_25_C_kJ_per_mol": {"ωB97M-V": -171.8, "PBE0-D3(BJ)": -162.8, "r²SCAN-D4": -199.2, "LC-ωPBE-D3(BJ)": -172.5, "ωB97M-V in C-PCM": -188.4}, "energy_without_thermal_terms_by_ωB97M-V_kJ_per_mol": -257.3, "centre": "Sn6", "centre's_charge": 2.08, "centre's_neighbours": [{"atoms": "Sn6–N5", "group": "NH₃(Sn), which leaves", "length_ang": 6.289, "bond_order": 0, "charge": -0.78, "hydrogen_bonds_accepted": 0}, {"atoms": "Sn6–O1", "group": "OH₂", "length_ang": 2.155, "bond_order": 0.37, "charge": -0.73, "hydrogen_bonds_accepted": 0}, {"atoms": "Sn6–F7", "group": "F", "length_ang": 1.99, "bond_order": 0.48, "charge": -0.67, "hydrogen_bonds_accepted": 0}, {"atoms": "Sn6–F8", "group": "F", "length_ang": 1.998, "bond_order": 0.48, "charge": -0.67, "hydrogen_bonds_accepted": 0}, {"atoms": "Sn6–F9", "group": "F", "length_ang": 1.995, "bond_order": 0.49, "charge": -0.67, "hydrogen_bonds_accepted": 0}, {"atoms": "Sn6–O10", "group": "O(O)", "length_ang": 2.046, "bond_order": 0.56, "charge": -0.59, "hydrogen_bonds_accepted": 0}, {"atoms": "Sn6–O14", "group": "OH₂", "length_ang": 2.153, "bond_order": 0.38, "charge": -0.73, "hydrogen_bonds_accepted": 0}]}], "barrier": {"at_25_C_kJ_per_mol": {"ωB97M-V": 81.8, "PBE0-D3(BJ)": 85.0, "r²SCAN-D4": 82.6, "LC-ωPBE-D3(BJ)": 88.6, "ωB97M-V in C-PCM": 86.6}, "range_over_the_methods_kJ_per_mol": 6.8, "that_range_as_percent_of_ωB97M-V's_barrier": 8, "by_ωB97M-V_it_runs": "from intermediate 1 to saddle 3", "its_parts_by_ωB97M-V_kJ_per_mol": {"energy_in_a_vacuum": 92.5, "the_continuum": -15.4, "zero_point_energy": 3.0, "thermal_enthalpy": -1.1, "minus_T_times_entropy": 2.8}, "the_same_rise_by_the_structures'_B3LYP-D4_kJ_per_mol": 82.4}, "rates": [{"celsius": 25, "barrier_by_ωB97M-V_kJ_per_mol": 81.8, "log10_of_the_rate_per_second_with_1_mol_per_L_of_etchant": {"ωB97M-V": -1.5, "PBE0-D3(BJ)": -2.1, "r²SCAN-D4": -1.7, "LC-ωPBE-D3(BJ)": -2.7, "ωB97M-V in C-PCM": -2.4}}, {"celsius": 80, "barrier_by_ωB97M-V_kJ_per_mol": 82.2, "log10_of_the_rate_per_second_with_1_mol_per_L_of_etchant": {"ωB97M-V": 0.7, "PBE0-D3(BJ)": 0.4, "r²SCAN-D4": 0.6, "LC-ωPBE-D3(BJ)": -0.3, "ωB97M-V in C-PCM": 0.0}}], "net_reaction": {"about": "That bond's reaction with the neutral reagent, between separate molecules in the continuum with no explicit water, each at 1 mol/L but for water, which is pure. Against eight measured equilibria, ωB97M-V's net reactions are 28 kJ/mol (109%) too favourable for the four in which HF replaces a borate's OH, and 6 (47%) off on average for the rest.", "smiles": "OO + [OH][Sn]([OH])([OH])[NH][Sn]([F])([F])[F] >> O[O][Sn]([F])([F])[F] + [NH2][Sn]([OH])([OH])[OH]", "free_energy_at_25_C_kJ_per_mol": {"ωB97M-V": 27.7, "PBE0-D3(BJ)": 25.8, "r²SCAN-D4": 15.1, "LC-ωPBE-D3(BJ)": 32.7, "CCSD(T)": 31.2, "ωB97M-V in C-PCM": 25.7}, "energy_without_thermal_terms_by_ωB97M-V_kJ_per_mol": 36.7}, "other_saddles_or_held_points": {"about": "These are the structures' own B3LYP-D4 energies, with no thermal terms, above the reactants' complex. None is on the paths above.", "list": [{"between": ["the reactants' complex", "intermediate 2"], "is_a_saddle": true, "energy_kJ_per_mol": 81.8, "changing_bonds_ang": ["O–Sn 2.62", "Sn–O 2.38", "O–H 1.04", "O–H 1.49"]}]}, "starts_in_the_search": 8932, "series": ["MF₃–NHM(OH)₃, in which what changes is the element M", "SnF₃–NHSn(OH)₃ with each etchant"], "structures_ang": {"the separate cluster": ["O 1.483 -2.044 1.238", "Sn 0.034 -0.720 0.980", "O -0.537 -0.207 2.809", "O -1.478 -1.328 -0.150", "N 0.792 0.817 -0.112", "Sn 0.210 1.425 -1.902", "F 0.390 0.282 -3.469", "F 1.083 3.043 -2.533", "F -1.678 1.873 -1.998", "H 1.307 -2.628 1.995", "H -1.299 0.397 2.785", "H -2.107 -1.884 0.339", "H 1.798 0.973 0.018"], "the reactants' complex": ["O -0.678 -1.325 -1.375", "Sn -0.028 1.730 0.168", "O -0.411 1.283 -1.754", "O 0.257 3.557 0.868", "N 0.442 -0.067 1.201", "Sn 0.871 -1.895 0.055", "F 2.145 -2.485 1.473", "F -0.646 -2.785 1.056", "F 1.119 -3.564 -1.000", "O -3.016 -1.545 1.208", "O -2.932 -0.785 -0.015", "O -1.958 1.548 0.756", "O 2.116 1.663 -0.482", "O 2.285 -0.857 -0.975", "H -1.577 -1.260 -0.937", "H 0.310 1.549 -2.349", "H 1.137 3.901 0.640", "H -0.332 -0.272 1.846", "H -2.507 2.306 0.497", "H 2.773 1.936 0.182", "H -2.156 -2.033 1.215", "H -0.535 -0.395 -1.729", "H 2.321 0.694 -0.736", "H -2.624 0.122 0.299", "H 1.263 0.103 1.795", "H 2.360 -1.124 -1.905"], "saddle 1": ["O -1.530 -2.405 1.525", "Sn 0.661 1.273 -0.892", "O -0.095 2.889 -1.817", "O -1.488 0.658 -0.560", "N 1.425 -0.312 0.460", "Sn 0.260 -1.551 1.701", "F -0.620 0.174 2.398", "F 1.236 -3.217 1.209", "F 1.037 -1.703 3.508", "O -0.348 -2.250 -1.099", "O -1.768 -1.962 -1.095", "O 0.302 2.244 1.094", "O 0.640 -0.163 -2.340", "O 2.564 1.931 -0.952", "H -0.108 1.610 1.742", "H -1.049 2.789 -1.968", "H -1.861 0.811 0.325", "H 2.097 0.164 1.077", "H -1.971 -2.216 -0.153", "H 0.153 0.120 -3.131", "H 2.635 2.725 -1.506", "H -0.277 3.025 1.053", "H 0.014 -1.508 -1.682", "H -1.705 -0.287 -0.796", "H 1.994 -0.929 -0.133", "H -2.197 -1.910 2.030"], "intermediate 1": ["O -2.461 -0.519 0.012", "Sn 1.225 -0.331 -0.911", "O 3.173 0.112 0.145", "O -0.716 -0.726 -1.835", "N 0.355 -0.843 1.019", "Sn -1.543 -0.182 1.821", "F -1.879 -1.965 2.649", "F -0.536 0.578 3.370", "F -3.230 0.538 2.604", "O -1.272 1.833 0.883", "O -2.312 2.147 -0.062", "O 2.018 0.129 -2.708", "O 0.787 1.636 -0.429", "O 1.808 -2.258 -1.032", "H 2.275 -2.424 -1.866", "H 3.593 -0.644 0.591", "H -0.924 -0.143 -2.584", "H 0.319 -1.870 1.035", "H -3.292 -1.019 0.051", "H -0.365 1.822 0.284", "H 3.147 0.836 0.796", "H 2.052 1.087 -2.861", "H 0.831 2.244 -1.184", "H -1.503 -0.684 -1.183", "H 1.057 -0.594 1.726", "H -2.610 1.239 -0.332"], "saddle 2": ["O 2.920 -1.058 1.822", "Sn 1.478 -0.287 0.704", "O 1.765 0.150 -1.231", "O 1.535 1.680 1.261", "N -0.541 -0.393 1.317", "Sn -2.159 -0.595 -0.180", "F -3.140 0.825 0.843", "F -3.667 -0.694 -1.492", "F -2.962 -2.032 0.959", "O -0.563 0.812 -2.389", "O -1.373 1.100 -1.238", "O -0.331 2.901 -0.010", "O -1.056 -1.974 -1.213", "O 1.177 -2.356 -0.032", "H 3.295 -0.377 2.407", "H 2.077 -0.621 -1.734", "H 2.404 2.088 1.113", "H -0.748 0.443 1.876", "H 0.323 0.570 -1.988", "H 0.044 3.549 -0.630", "H 0.455 2.486 0.507", "H -0.834 2.037 -0.619", "H -0.870 -1.671 -2.117", "H 0.285 -2.347 -0.544", "H -0.637 -1.190 1.960", "H 1.121 -3.049 0.648"], "intermediate 2": ["O 3.196 0.400 0.636", "Sn 1.261 -0.163 0.760", "O 0.917 0.107 -1.264", "O 0.562 1.869 1.200", "N -0.846 -0.695 0.961", "Sn -2.458 0.139 -0.225", "F -3.383 0.957 1.345", "F -3.811 0.754 -1.555", "F -3.475 -1.570 -0.025", "O -0.804 2.203 -1.686", "O -1.429 1.970 -0.406", "O 1.460 -0.707 2.693", "O -1.385 -0.784 -1.894", "O 1.632 -2.317 0.208", "H 3.406 0.748 -0.246", "H 1.712 -0.007 -1.808", "H 1.223 2.568 1.053", "H -1.085 -0.527 1.945", "H -0.022 1.594 -1.652", "H 2.372 -0.572 2.995", "H -1.687 -0.525 -2.782", "H -0.246 2.073 0.608", "H -0.399 -0.528 -1.816", "H 2.231 -2.797 0.806", "H -0.901 -1.714 0.847", "H 1.957 -2.474 -0.696"], "saddle 3": ["O -0.838 -1.768 0.120", "Sn -0.465 -0.022 1.445", "O -0.544 -1.473 2.832", "O 1.685 -0.424 1.173", "N -0.533 1.119 -0.272", "Sn 1.149 0.112 -2.758", "F -0.074 0.860 -4.158", "F 2.424 -0.526 -4.122", "F 2.337 -0.664 -1.304", "O 1.942 2.219 -0.902", "O 1.643 2.024 -2.295", "O -2.733 0.058 1.607", "O -0.143 1.569 2.654", "O -0.127 -1.374 -2.346", "H -0.545 -1.663 -0.844", "H -0.452 -1.095 3.722", "H 2.004 -1.197 1.669", "H -1.212 0.724 -0.929", "H -3.089 -0.204 2.475", "H 1.088 1.915 -0.488", "H -3.131 0.922 1.401", "H -0.475 -2.608 0.446", "H 1.979 -0.544 0.224", "H -0.069 1.314 3.586", "H -0.902 2.045 -0.029", "H -0.919 -1.316 -2.908"], "the products' complex": ["O -0.225 -2.073 -1.361", "Sn 1.174 1.370 -0.086", "O 2.986 2.205 -0.025", "O 0.666 0.275 -1.703", "N 0.577 3.236 -1.166", "Sn -1.622 -2.490 0.226", "F -0.759 -4.283 0.245", "F -2.932 -3.114 -1.147", "F -2.800 -2.983 1.758", "O -2.292 -0.567 0.018", "O -2.379 0.087 1.305", "O -0.215 1.680 1.326", "O 1.686 -0.341 0.924", "O -0.130 -1.904 1.664", "H 0.532 -2.679 -1.422", "H 0.128 -1.111 -1.487", "H 0.192 0.754 -2.402", "H -0.414 3.233 -1.431", "H 0.623 -1.252 1.333", "H 2.378 -0.851 0.473", "H 0.739 4.065 -0.584", "H 3.605 1.645 0.471", "H -0.510 -1.501 2.464", "H -1.562 0.659 1.308", "H 1.127 3.354 -2.024", "H -0.573 2.583 1.323"]}, "run_times": ["search by a learned potential (OrbMol-v2) plus a model of solvation (26 atoms): 749 s on 32 vCPUs (Intel Xeon).", "convergence of saddles, with the descents to their ends, by B3LYP-D4 in C-PCM water, in PySCF, 9 runs (26 atoms): 533 to 2,308 s each on 16 vCPUs (AMD EPYC, Intel Xeon).", "relaxation of the lowest candidates by B3LYP-D4 in C-PCM water, in PySCF, 7 runs (26 atoms): 258 to 929 s each on 16 vCPUs (AMD EPYC, Intel Xeon).", "search by a learned potential (OrbMol-v2) plus a model of solvation, 6 runs (13 to 26 atoms): 121 to 1,494 s each on 16 vCPUs (AMD EPYC, Intel Xeon).", "vibrations by B3LYP-D4 in C-PCM water, in PySCF, 10 runs (26 atoms): 636 to 1,137 s each on 32 vCPUs (AMD EPYC, Intel Xeon).", "def2-TZVPD single points in PySCF, in four functionals in SMD water, and in ωB97M-V also in C-PCM and a vacuum, 12 runs (26 atoms): 654 to 1,058 s each on 8 vCPUs (AMD EPYC, Intel Xeon).", "relaxation of the lowest candidates by B3LYP-D4 in C-PCM water, in PySCF (13 atoms): 310 s on 8 vCPUs (AMD EPYC).", "vibrations by B3LYP-D4 in C-PCM water, in PySCF (13 atoms): 198 s on 16 vCPUs (Intel Xeon).", "relaxation of the lowest candidates by B3LYP-D4 in C-PCM water, in PySCF, 4 runs (4 to 13 atoms): 19 to 130 s each on 4 vCPUs (AMD EPYC).", "vibrations by B3LYP-D4 in C-PCM water, in PySCF, 4 runs (4 to 13 atoms): 13 to 184 s each on 4 vCPUs (AMD EPYC, Intel Xeon).", "search by a learned potential (OrbMol-v2) plus a model of solvation, 3 runs (4 to 10 atoms): 20 to 267 s each on 4 vCPUs (AMD EPYC).", "def2-TZVPD single points in PySCF, in four functionals in SMD water, and in ωB97M-V also in C-PCM and a vacuum, 5 runs (4 to 13 atoms): 22 to 374 s each on 4 vCPUs (AMD EPYC, Intel Xeon)."]}